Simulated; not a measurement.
{"formula": "Rh3Si", "space_group": "Pnma", "property": "Bader charges", "method": {"name": "r²SCAN, with Bader's analysis of the density", "program": "our DFT code", "known_error": "In our tests on over 100 crystals, our DFT code's and VASP's mean charges of an element differed by 0.01 e in the median, and by about 0.3 e at most, in perchlorates, where our DFT code's match a calculation with all the electrons."}, "notes": ["A Bader charge is not an oxidation state: in a salt it's usually smaller, and in an alloy it also counts how the atoms share the space.", "Our own script averages the atoms' charges, and gives any maximum of the density on a bond between two like atoms of a non-metal or metalloid to those atoms.", "Electrons between the atoms, as in an electride, count as an atom's unless the density has a maximum there."], "structure": {"cell": {"a": 5.226, "b": 7.912, "c": 5.162}, "sites": [["Rh", "4c", -0.0008, 0.25, 0.0283], ["Rh", "8d", 0.1845, 0.0137, 0.6859], ["Si", "4c", 0.4595, 0.25, 0.9887]], "relaxed_in": "r²SCAN", "starting_structure": "a calculated one from the Alexandria database"}, "values": {"mean_charges_e": {"Rh": -0.36, "Si": 1.07}, "mean_basin_volumes_Å3": {"Rh": 14.7, "Si": 9.2}}, "ground_state": {"method": "r²SCAN", "program": "our DFT code", "energy_above_hull_meV_per_atom": 33, "magnetic_order": "none"}, "run_times": {"this_property": ["Our DFT code, r²SCAN single point with Bader charges (16 atoms, 392 k-points): 25 s on 16 vCPUs (Intel Xeon)."]}}